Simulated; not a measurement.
{"formula": "GaP", "space_group": "P6_3mc", "property": "point defect", "of": {"defect": "Mn on Ga's site"}, "method": {"name": "HSE06 supercell at one k-point, with the atoms held where r²SCAN left them after a search in PBEsol, and corrected for its size", "program": "VASP 6.6.1, with our DFT code for the band gap and the permittivities, and pydefect 0.10.1 for the correction", "known_error": "Twelve levels of V to Ni in five semiconductors, none an oxide or halide, lay 0.2 eV too near the valence band on average and up to 0.75."}, "notes": ["Charges from +4 to −4 were calculated, in a supercell of 48 atoms whose images lie 10.0 Å apart. There, at one mean-value k-point, away from Γ, VASP relaxed 47 defect structures with PBEsol, and then, with r²SCAN, the best at each charge that the defect held. A relaxation stops, often at its first step in the second functional, once it is predicted to gain under 4 meV more in the first or 8 meV in the second, and that gain is counted. One that runs out of steps may have up to 50 meV left. The size correction (after Kumagai and Oba) uses a static permittivity of 10.9 to 11.6 by axis.", "Where Mn has a partly filled d or f shell, its levels are less sure, since its structures and spins are r²SCAN's, and a hybrid too can misplace such a shell.", "Only the nearest neighbours are listed, so longer bonds may be left out.", "The remaining notes are on the crystal's structure and ground state.", "The gap in r²SCAN is typically 20 to 30% too narrow, by our tests."], "caution": "Some of these results are doubtful; see the notes after them.", "values": {"host_band_gap_eV": 2.17, "stable_charges": [0, -1], "transition_levels": [{"charges": "0/-1", "above_valence_band_eV": null, "below_conduction_band_eV": null}]}, "structure": {"cell": {"a": 3.844, "c": 6.334}, "sites": [["Ga", "2b", "1/3", "2/3", 0], ["P", "2b", "1/3", "2/3", 0.3739]], "relaxed_in": "r²SCAN", "starting_structure": "a calculated one from the Open Quantum Materials Database"}, "ground_state": {"method": "r²SCAN", "program": "our DFT code", "energy_above_hull_meV_per_atom": 10, "magnetic_order": "none"}, "notes_on_the_results": {"notes": ["VASP then ran HSE06 on four of the defect's structures and on the perfect cell, with the atoms held. Those are the states that were stable in r²SCAN or might become so, and the hybrid hasn't tested any other charge. The valence-band top is the perfect cell's highest level, moved by r²SCAN's step from its k-point to the true top, and the gap of 2.2 eV is HSE06's by our DFT code.", "A carrier is widely spread in the hybrid. In so small a cell its exchange with itself and the size correction then make its level too deep, so that isn't settled. In our tests such acceptors came out 0.15 to 0.35 eV deeper than measured.", "As the Fermi level rises through the gap, the defect's charge goes from 0 to −1. (0/−1) isn't settled, and came out 0.25 eV above the valence-band top and 1.91 eV below the conduction-band bottom. No positive state was found to be stable in the gap (though the crossing (+1/0) lies only 0.14 eV inside the valence band).", "Counting from the valence-band top, the study from r²SCAN's energies, in the same gap, has (0/−1) at 0.23 eV.", "At a charge of 0, with four unpaired electrons and 89% of the atoms' spin on one Mn, it has 4 P at 2.36 Å, where Ga had 4 P at 2.36 Å. At a charge of −1, with five unpaired electrons and 95% of the atoms' spin on one Mn, it has 4 P at 2.40 Å, where Ga had 4 P at 2.36 Å.", "At a charge of 0 a carrier has a wide orbital, which in so small a cell gains up to 0.13 eV too much by exchange with itself, so it may be bound that much less.", "The remaining notes are on the crystal's structure and ground state.", "The crystal lies 10 meV per atom above another structure of this formula, a measured one (COD 9008846) in space group F-43m."]}, "run_times": {"this_property": ["Our DFT code, r²SCAN single point (4 atoms, 144 k-points): 5 s on 4 vCPUs (Intel Xeon Platinum 8375C).", "Our DFT code, HSE06 single point with band energies (4 atoms, 144 k-points, bands at 2 k-points): 13 s on 16 vCPUs (AMD EPYC).", "Our DFT code, r²SCAN single point with band energies (4 atoms, 320 k-points, bands at 4 k-points): 5 s on 4 vCPUs (AMD EPYC).", "Our DFT code, r²SCAN DFPT Γ-point phonons, permittivity and Born charges with their ground state (4 atoms, 245 k-points, 600-point k-mesh for the density and further k-points of its own for the field's response): 34 s on 4 vCPUs (AMD EPYC).", "pydefect, finite-size charge corrections, 50 runs: 2 to 3 s each on 4 vCPUs, summing to 2.1 min.", "Its runs, timed or not, include those on the perfect crystal, and the semilocal search for the defect's structures."]}}